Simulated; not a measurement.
{"formula": "MnPdF6", "space_group": "R-3", "property": "relaxed structure and formation energy", "method": {"name": "r²SCAN+U (U = 1.7 eV on Mn)", "program": "dft", "known_error": "On oxides and halides with a U in our tests, it missed measured formation enthalpies by 0.03 eV per atom and volumes by 1% on average. Its competing phases and elements may have used any of our builds. Put on one zero, their energies agreed within 0.13 meV per atom in nine of ten, but about one magnetic run in fifty ended in another state."}, "notes": ["The hull is built from a list of measured and predicted phases of these elements, in the same method. Most of those were relaxed by a learned potential and then loosely by DFT, which in a few left the potential's cell as it was.", "The energies of the metals with a U, and of O₂, F₂ and Cl₂, each have a shift that is fitted to measured formation enthalpies.", "In our tests on fluorides of Cr and Co, the method favoured the metal's higher valence by about 0.2 eV per metal atom, which bears on the energy above the hull.", "The formation energy is relative to Mn's fitted energy, fcc Pd (ferromagnetic in r²SCAN, unlike the real metal; the moments lower that metal by about 10 meV per Pd atom) and F₂'s fitted energy.", "Our list of phases has no other structure of this formula, so none was compared.", "Its gap is called direct or indirect in the zone of the magnetic cell, which is twice as large as the crystal's primitive cell and folds its bands.", "r²SCAN+U can choose the wrong magnetic order, or give one to a crystal that really has none."], "caution": "Some of these results are doubtful; see the notes after them.", "values": {"formation_energy_eV_per_atom": -2.139, "energy_above_hull_meV_per_atom": 0, "band_gap_eV": 1.84, "gap_is_direct": false, "least_direct_gap_eV": 1.86, "density_g_per_cm3": 4.62, "volume_Å3_per_atom": 12.38, "magnetic_order": "antiferromagnetic", "kind_of_order_is_decided_in_this_method": false, "net_moment_μB_per_formula_unit": 0.0, "dimensions_of_bonding": 3, "is_polar": false, "nearest_neighbours_Å": {"Mn–F": 1.82, "Pd–F": 2.15}, "neighbours": {"Mn": "6 F at 1.82 Å [MnF₆ octahedron]", "Pd": "6 F at 2.15 Å [PdF₆ octahedron]", "F": "1 Mn at 1.82 Å and 1 Pd at 2.15 Å (Mn–F–Pd 136°)"}, "shortest_distances_of_other_pairs_Å": {"Mn–Pd": 3.68}, "lowest_mixture_of_other_formulas": [{"formula": "MnF3", "space_group": "C2/c", "share_of_atoms": 0.5, "formation_energy_eV_per_atom": -2.774, "structure_is_from": "the Materials Project"}, {"formula": "PdF3", "space_group": "R-3", "share_of_atoms": 0.5, "formation_energy_eV_per_atom": -1.499, "structure_is_from": "our own calculations"}], "energy_above_that_mixture_meV_per_atom": -2}, "structure": {"cell": {"a": 4.992, "c": 13.768}, "sites": [["Mn", "3a", 0, 0, 0], ["Pd", "3b", 0, 0, 0.5], ["F", "18f", -0.0352, 0.3349, 0.2569]], "relaxed_in": "r²SCAN+U (U = 1.7 eV on Mn)", "before_relaxation": {"source": "a calculated one, made by putting other elements into a structure from the Materials Project or the Crystallography Open Database and relaxing it with the learned potential PET-OMat", "space_group": "R-3", "cell": {"a": 5.274, "c": 14.026}, "sites": [["Mn", "3a", 0, 0, 0], ["Pd", "3b", 0, 0, 0.5], ["F", "18f", 0.0125, 0.3873, 0.2476]]}}, "notes_on_the_results": {"notes": ["A learned potential took the first steps in at least one of the crystal's relaxations, and DFT finished the one that gave this structure. The crystal may be unstable against a distortion of lower symmetry.", "The lowest orders lie so close that the rougher and the final runs rank them differently, so the kind of order isn't decided.", "Through its 6 F, Mn shares corners with 6 Pd. Through its 6 F, Pd shares corners with 6 Mn.", "The relaxed crystal is itself among the listed phases, one built by analogy with a form of MnPtF₆.", "In its magnetic order, a distortion shifts atoms by up to 0.02 Å, which is averaged out in the structure that is given.", "Occupations of the d shells' natural orbitals, out of 1 for each spin, with U = 1.7 eV on Mn: Mn, majority 0.99 × 3, 0.42 × 2 and minority 0.28 × 2, 0.13 × 3.", "The crystal has moments on Pd, which has no U, and in our tests on such compounds the gap in r²SCAN+U was typically a third of HSE06's.", "The search for the ground state also went on from the structure and moments of another calculation of this crystal, which had ended lower than its usual starts, and whose times aren't counted here. That calculation began from its own structure, in space group R-3, which may have been a measured one."]}, "run_times": {"relaxation_and_ground_state": ["r²SCAN+U single point, 16 runs (spin-polarised): from 7 s (8 atoms, 98 k-points) to 7.4 min (16 atoms, 200 k-points, light settings) on 4 vCPUs, summing to 13 min.", "r²SCAN+U single point, 15 runs (spin-polarised): from 9 s (16 atoms, 60 k-points) to 76 s (16 atoms, 224 k-points) on 16 vCPUs, summing to 5.3 min.", "r²SCAN+U relaxation, 5 runs (spin-polarised): from 9 s (8 atoms, 196 k-points, 8 steps) to 44 s (16 atoms, 60 k-points, 7 steps) on 16 vCPUs, summing to 2.1 min.", "r²SCAN+U relaxation, 2 runs (8 atoms, 98 k-points, spin-polarised): 20 s (6 steps) and 21 s (7 steps) on 4 vCPUs (Intel Xeon).", "r²SCAN+U single point (8 atoms, 6×6×6 k-mesh, spin-polarised, light settings): 16 s on 4 vCPUs (AMD EPYC).", "r²SCAN+U single point (32 atoms, 64 k-points, spin-polarised, light settings): 32 s on 16 vCPUs (AMD EPYC).", "r²SCAN+U search for the lowest filling of the orbitals (16 atoms, 18 k-points, spin-polarised, light settings): 23 s on 4 vCPUs (AMD EPYC).", "r²SCAN+U single point with band energies, 3 runs (16 atoms, 224 k-points, spin-polarised): from 1.7 min (bands at 30 k-points) to 3.2 min (bands at 193 k-points) on 4 vCPUs (Intel Xeon), summing to 7.6 min.", "Together these used 3.6 vCPU-hours."]}}